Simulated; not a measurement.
{"formula": "AsTe", "space_group": "P-1", "property": "lattice thermal conductivity", "of": {"temperature_K": 300}, "method": {"name": "the phonons' Boltzmann equation with three-phonon, four-phonon and isotope scattering but none by electrons, and wave-like tunnelling between branches, on forces from r²SCAN+rVV10", "program": "The DFT code, phono3py 4.13 and FourPhonon 1.3, with our own scripts for the force constants", "known_error": "In our test of r²SCAN+rVV10 near 300 K on 14 crystals of layers or chains, and none of molecules, it was typically a factor of 1.4 from the measured value, and mostly too high. None of those was a metal or a magnet, or held hydrogen."}, "notes": ["The conductivity is a mean over directions, for the perfect lattice as it is at 0 K, whether or not that survives to this temperature.", "The force constants were fitted to the forces in 250 randomly displaced supercells, without the long-range forces of Born charges, which need a gap.", "Across weak bonds the value is the least sure: in three layered crystals, other random supercells moved it by 11 to 24%, and the ratio of the best direction to the worst by up to 37%.", "The strongest bonds set the cubic forces' share, which says little of a loosely held atom.", "The carriers' medians are weighted by the heat that each mode carries, and that of the free path needn't be the product of the other two. These medians follow whichever modes still carry the heat, so more scattering can raise them.", "The carriers' speed along a direction is only its part that way, and the figures that name no direction are of the mean.", "Branches are counted from the lowest at each wavevector.", "The phonons' mesh has 3,757 wavevectors, and a listed mode's share of the heat is that of all its equivalent wavevectors together. The modes nearest Γ also stand for the longer waves that the mesh misses, so their shares, and those of the lowest frequencies, depend on the mesh. The four-phonon rates are sampled at random, so the lifetime and share of a mode that is scattered mostly that way can be far off.", "Tunnelling between branches is in the conductivity, and is left out of the shares of the heat and of the medians.", "The heat capacity and the diffusivity too are the vibrations' alone.", "The supercells' electrons are smeared by 0.2 eV, which weakens any anomaly that comes from the Fermi surface.", "Wavevectors q are in the reciprocal axes of the conventional cell.", "The values leave out spin–orbit coupling."], "caution": "Some of these results are doubtful; see the notes after them.", "values": {"conductivity_W_per_m_K": 0.87, "conductivity_by_axis_W_per_m_K": {"a": 1.3, "b": 0.66, "c": 0.74}, "principal_conductivities_W_per_m_K": [0.59, 0.68, 1.4], "isotopically_pure_conductivity_W_per_m_K": 0.88, "conductivity_in_100_nm_grains_W_per_m_K": 0.71, "conductivity_by_axis_within_one_100_nm_grain_W_per_m_K": {"a": 1.1, "b": 0.55, "c": 0.59}, "frequency_below_which_heat_is_carried_in_100_nm_grains_cm-1": {"50%": 31, "90%": 72}, "percent_of_heat_by_the_lowest_three_branches_in_100_nm_grains": 78, "lattice_thermal_diffusivity_mm2_per_s": 0.68, "isochoric_heat_capacity_MJ_per_m3_K": 1.28, "heat_carriers": {"median_free_path_nm": 11, "median_speed_km_per_s": 1.4, "median_lifetime_ps": 7.3, "percent_of_heat_capacity_that_carries_half_the_heat": 1.7}, "heat_carriers_along_the_best_direction": {"median_speed_km_per_s": 1.2, "median_lifetime_ps": 7.1, "percent_of_heat_capacity_that_carries_half_the_heat": 1.4}, "heat_carriers_along_the_worst_direction": {"median_speed_km_per_s": 0.87, "median_lifetime_ps": 6.6, "percent_of_heat_capacity_that_carries_half_the_heat": 1.0}, "frequency_below_which_heat_is_carried_cm-1": {"50%": 27, "90%": 67}, "percent_of_heat_by_frequency_cm-1": {"0 to 10": 11, "10 to 20": 23, "20 to 30": 22, "30 to 40": 18, "40 to 50": 8, "50 to 60": 4, "60 to 70": 5, "70 to 80": 3, "80 to 90": 1, "over 90": 4}, "percent_of_heat_by_branch": {"1": 21, "2": 30, "3": 32, "4": 3, "5": 7, "6": 4, "7 to 12": 4}, "modes_that_carry_the_most_heat": [{"branch": 2, "at": "q = (0, 0, 1/13)", "equivalent_wavevectors": 2, "frequency_cm-1": 5, "speed_km_per_s": 1.6, "lifetime_ps": 220, "percent_of_heat": 2.3}, {"branch": 3, "at": "q = (1/17, 0, 0)", "equivalent_wavevectors": 2, "frequency_cm-1": 13, "speed_km_per_s": 3.0, "lifetime_ps": 45, "percent_of_heat": 1.5}, {"branch": 2, "at": "q = (0, 1/17, 0)", "equivalent_wavevectors": 2, "frequency_cm-1": 7, "speed_km_per_s": 1.9, "lifetime_ps": 94, "percent_of_heat": 1.4}, {"branch": 3, "at": "q = (0, 0, 1/13)", "equivalent_wavevectors": 2, "frequency_cm-1": 13, "speed_km_per_s": 2.9, "lifetime_ps": 40, "percent_of_heat": 1.4}, {"branch": 3, "at": "q = (1/17, 0, 1/13)", "equivalent_wavevectors": 2, "frequency_cm-1": 16, "speed_km_per_s": 2.8, "lifetime_ps": 40, "percent_of_heat": 1.2}, {"branch": 3, "at": "q = (1/17, 1/17, 0)", "equivalent_wavevectors": 2, "frequency_cm-1": 15, "speed_km_per_s": 2.7, "lifetime_ps": 34, "percent_of_heat": 0.9}, {"branch": 3, "at": "q = (1/17, 1/17, 1/13)", "equivalent_wavevectors": 2, "frequency_cm-1": 17, "speed_km_per_s": 2.6, "lifetime_ps": 37, "percent_of_heat": 0.9}, {"branch": 2, "at": "q = (1/17, 0, 0)", "equivalent_wavevectors": 2, "frequency_cm-1": 8, "speed_km_per_s": 1.9, "lifetime_ps": 65, "percent_of_heat": 0.9}], "heat_capacity_weighted_anharmonic_linewidth_percent_of_frequency": 3.4, "that_linewidth_without_four_phonon_scattering_percent": 2.1, "cubic_forces_at_classical_thermal_displacements_percent_of_harmonic": 20, "four_phonon_percent_of_heat_carrying_phonons_scattering": 19, "tunnelling_percent_of_conductivity": 6}, "structure": {"cell": {"a": 4.704, "b": 4.575, "c": 6.031, "alpha": 90.27, "beta": 77.63, "gamma": 80.3}, "sites": [["As", "2i", 0.1588, 0.1824, 0.4236], ["Te", "2i", 0.382, 0.2123, 0.7872]], "relaxed_in": "r²SCAN+rVV10", "starting_structure": "a calculated one from the Alexandria database"}, "ground_state": {"method": "r²SCAN+rVV10", "program": "dft", "energy_above_hull_meV_per_atom": 85, "magnetic_order": "none"}, "notes_on_the_results": {"notes": ["The direction of the lowest principal value lies 32° from the normal to a and c.", "In r²SCAN+rVV10 the crystal has no gap, or one of under 0.1 eV. Heat that electrons carry, which is most of a good metal's, is left out, and so is their scattering of phonons. In our test, InAs, InSb and black phosphorus, whose calculated gaps are under 0.1 eV, came within 13% of their measured conductivities. Cu, TiC and θ-TaN came within 15% of the lattice's part in published calculations that have that scattering, but W was 4 times as high. Al was about 2 to 3.5 times as high as published even without it. TiN, HfN, TaC and NbC, which were checked for their high values, were 4 to 9 times as high as published lattice parts.", "The conductivity would be 30% higher without four-phonon scattering, and 2% lower in the relaxation-time approximation.", "Our own correction for the longest sound waves, which phono3py's mesh samples poorly, gives 8% of the conductivity.", "The grains' walls are taken to scatter every phonon. The conductivity in grains includes 0.05 W/(m K) of tunnelling, which was calculated again with the walls' scattering added to the modes' widths. The values by axis within one grain include tunnelling.", "Tunnelling isn't calculated again for the mean values without four-phonon scattering and with one isotope of each element, but is held at 0.05 W/(m K).", "By the fitted force constants, the lowest optical mode at Γ is 56 cm⁻¹, with 86% of its kinetic energy on Te and 14% on As; and the lowest mode of the waves that double the cell, at q = (1/2, 1/2, 0), is 17 cm⁻¹, with 57% of its kinetic energy on Te and 43% on As. Under 40 cm⁻¹ the fit can be off by tens of cm⁻¹, and can hide a weak instability. A mode can be low because its atoms are heavy, so these shares needn't show which atom is held most loosely.", "In its harmonic spectrum, by frozen waves, a mode at Γ or on the zone's boundary is too soft, beside the calculation's noise, to be sure of its frequency or that it's real.", "The remaining notes are on the crystal's structure and ground state.", "Another structure of this formula, one built by analogy with a form of SbTe, in space group P-3m1, whose strongest bonds, judged by their lengths, form layers, lies 48 meV per atom below the crystal.", "The ground state's bands, in r²SCAN+rVV10, touch or overlap only slightly, and that functional can close a real gap."]}, "run_times": {"this_property": ["Drawing of randomly displaced supercells: 1 s on 4 vCPUs (AMD EPYC).", "r²SCAN+rVV10 single point, 254 runs: from 6 s (16 atoms, 36 k-points) to 93 s (32 atoms, 48 k-points) on 16 vCPUs, summing to 76 min.", "phono3py and FourPhonon, phonon Boltzmann transport with three-phonon scattering and randomly sampled four-phonon processes, after a fit of force constants to given forces (4 atoms, 3,757 three-phonon q-points): 10 min on 16 vCPUs (Intel Xeon).", "Together these used 23 vCPU-hours."]}}